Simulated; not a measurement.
{"material": "amorphous B₀.₉P₀.₁O₁.₆ on Ge₇Sn", "family": "amorphous insulators on silicon, germanium and other cubic channels", "design": {"channel": "Ge7Sn", "host": "B", "guest": "P", "share": 0.1, "nitrogen": 0}, "what": "one periodic stack of amorphous B₀.₉P₀.₁O₁.₆ and Ge₇Sn(001), with two interfaces", "formula": "Sn12B56Ge76O115P6", "method": "A stack is periodic, with two abrupt interfaces on Ge₇Sn(001), and has no native oxide, interlayer, hydrogen or fixed charge. The insulator has just enough extra anions to take the electrons of the faces' cut bonds. The channel is an unstrained, ordered cell of eight atoms, and not a random alloy. The insulator was melted and quenched between the faces by the learned potential PET-MAD, with every mass set to 25 u, under restraints that keep the channel whole, its back bonds free of anions, the anions apart and the film unpolarised. Then r²SCAN relaxed it for up to about eight steps at one k-point, with the channel's inner planes held, and lined up the two sides by the potentials at their atoms. The insulator's edges are medians over 5 cells of the glass alone, which PET-MAD quenched and r²SCAN relaxed. They are from PBE0 with 1/ε∞ of exact exchange, in one snapshot of PET-MAD's zero-point and 300 K vibrations. The channel's edges are HSE06's at r²SCAN's lattice, with the valence edge raised as spin–orbit coupling raises r²SCAN's. The code is our DFT code, but for the channel's lattice and spin–orbit shift and the glass's ε∞, which are VASP's.", "check_against_measurements": {"summary": "This method failed its check, against internal photoemission from one group on 12 channels and photoemission from seven groups on silicon. Between channels, a change in the insulator's conduction edge over the channel's valence edge was 0.68 eV off (root mean square), where 0.5 was allowed and predicting no change gives 0.70. A change of insulator was 0.69 eV off for electrons, against 0.64, and 0.87 for holes, against 0.92. Without silica, both were about twice as far off as predicting no change. Against internal photoemission, the conduction edges of insulators other than silica lay 0.5 eV too low on silicon, on average, and 0.5 eV too high on germanium. Barriers for holes were 0.7 eV too high on average, and Al₂O₃'s and HfO₂'s on silicon 0.9 to 2.3 eV too high. Nine of the alloy channels weren't compared, SiGe among them. The channel's gap, which the barrier for electrons subtracts, is unchecked, as are the density, the permittivity and the bonds.", "properties": {}}, "caveats": ["The potential feels no long-range field, and it sets where the ions near the interface end up, and so the interface's dipole. Melting eight pairs again in r²SCAN moved their mean barriers by up to 0.7 eV, and the standard errors leave that out.", "A stack has a gap if r²SCAN gives it over 0.3 eV at its one k-point. The others are averaged in, and the mean is unsound if they are the majority.", "By our own rule, a cell is partly crystallised if its cations' strongest Bragg peak is over half a perfect crystal's. Glassy ones have 0.15 to 0.4 of it, and some lie between.", "The hybrid's gaps of these glasses can miss those of real films by about 2 eV either way. Silica's is 9.9 eV against a measured 8.9 (Afanas'ev and Stesmans, 2000)."], "caution": "Some of these results are doubtful; see the notes after them.", "this_stack": {"electron_barrier_ev": 5.965, "hole_barrier_ev": 4.529, "r2scan_gap_at_one_k_point_ev": 0.417}, "mean_of_all_stacks": {"electron_barrier_ev": 4.741, "hole_barrier_ev": 5.752, "percent_with_a_gap": 70.0}, "partly_crystallised": false, "strongest_bragg_peak_of_the_cations": 0.183, "mean_atom_of_the_channel_faces": {"bonds_to_insulator_anions": 1.938, "bonds_to_insulator_cations": 0.0, "bonds_along_the_face": 0.0, "share_with_under_four_bonds": 0.062}, "largest_force_left_ev_angstrom": 0.159, "quench_ps": 13.8, "structure_from_learned_potential": {"lattice_angstrom": [[11.592, 0.0, 0.0], [0.0, 11.592, 0.0], [0.0, 0.0, 34.717]], "sites_fractional": [["Ge", 0.0498, 0.0229, 0.4157], ["Ge", 0.2261, 0.2511, 0.4151], ["Ge", 0.0303, 0.5354, 0.4157], ["Ge", 0.2347, 0.752, 0.412], ["Ge", 0.5191, 0.9923, 0.4079], ["Ge", 0.7089, 0.1995, 0.4158], ["Ge", 0.5505, 0.5059, 0.4177], ["Ge", 0.7161, 0.7523, 0.4332], ["Ge", 0.1198, 0.3839, 0.3734], ["Sn", 0.3757, 0.1329, 0.3759], ["Ge", 0.1347, 0.8846, 0.3695], ["Sn", 0.3848, 0.616, 0.3805], ["Ge", 0.635, 0.3625, 0.3744], ["Sn", 0.8808, 0.1164, 0.3771], ["Ge", 0.6424, 0.8621, 0.3725], ["Sn", 0.8603, 0.6487, 0.3829], ["Ge", 0.0009, 0.2551, 0.3338], ["Ge", 0.2546, 0.0053, 0.3308], ["Ge", 0.0019, 0.7556, 0.3343], ["Ge", 0.2513, 0.4983, 0.334], ["Ge", 0.5045, 0.2567, 0.3325], ["Ge", 0.7502, 0.9954, 0.3323], ["Ge", 0.5035, 0.7502, 0.3343], ["Ge", 0.7547, 0.5002, 0.3356], ["Ge", 0.125, 0.125, 0.2935], ["Ge", 0.375, 0.375, 0.2935], ["Ge", 0.125, 0.625, 0.2935], ["Ge", 0.375, 0.875, 0.2935], ["Ge", 0.625, 0.125, 0.2935], ["Ge", 0.875, 0.375, 0.2935], ["Ge", 0.625, 0.625, 0.2935], ["Ge", 0.875, 0.875, 0.2935], ["Ge", 0.0041, 0.9959, 0.2532], ["Ge", 0.2459, 0.2541, 0.2532], ["Ge", 0.0041, 0.4959, 0.2532], ["Ge", 0.2459, 0.7541, 0.2532], ["Ge", 0.5041, 0.9959, 0.2532], ["Ge", 0.7459, 0.2541, 0.2532], ["Ge", 0.5041, 0.4959, 0.2532], ["Ge", 0.7459, 0.7541, 0.2532], ["Ge", 0.125, 0.375, 0.2101], ["Sn", 0.375, 0.125, 0.2101], ["Ge", 0.125, 0.875, 0.2101], ["Sn", 0.375, 0.625, 0.2101], ["Ge", 0.625, 0.375, 0.2101], ["Sn", 0.875, 0.125, 0.2101], ["Ge", 0.625, 0.875, 0.2101], ["Sn", 0.875, 0.625, 0.2101], ["Ge", 0.0041, 0.2541, 0.167], ["Ge", 0.2459, 0.9959, 0.167], ["Ge", 0.0041, 0.7541, 0.167], ["Ge", 0.2459, 0.4959, 0.167], ["Ge", 0.5041, 0.2541, 0.167], ["Ge", 0.7459, 0.9959, 0.167], ["Ge", 0.5041, 0.7541, 0.167], ["Ge", 0.7459, 0.4959, 0.167], ["Ge", 0.125, 0.125, 0.1266], ["Ge", 0.375, 0.375, 0.1266], ["Ge", 0.125, 0.625, 0.1266], ["Ge", 0.375, 0.875, 0.1266], ["Ge", 0.625, 0.125, 0.1266], ["Ge", 0.875, 0.375, 0.1266], ["Ge", 0.625, 0.625, 0.1266], ["Ge", 0.875, 0.875, 0.1266], ["Ge", 0.0025, 0.0006, 0.084], ["Ge", 0.2508, 0.2503, 0.0847], ["Ge", 0.0096, 0.4923, 0.0842], ["Ge", 0.2401, 0.7609, 0.0829], ["Ge", 0.5085, 0.993, 0.0849], ["Ge", 0.7393, 0.2584, 0.0852], ["Ge", 0.4979, 0.5011, 0.0868], ["Ge", 0.7551, 0.7435, 0.0858], ["Ge", 0.136, 0.3758, 0.0409], ["Sn", 0.3836, 0.1246, 0.0405], ["Ge", 0.1196, 0.8841, 0.0369], ["Sn", 0.378, 0.634, 0.0417], ["Ge", 0.6129, 0.3787, 0.0437], ["Sn", 0.8747, 0.1376, 0.0421], ["Ge", 0.6363, 0.8678, 0.0452], ["Sn", 0.8793, 0.6136, 0.0385], ["Ge", 0.0017, 0.2683, 0.9976], ["Ge", 0.2546, 0.0025, 0.9937], ["Ge", 0.9771, 0.7727, 0.9945], ["Ge", 0.278, 0.4813, 0.9982], ["Ge", 0.483, 0.279, 0.9942], ["Ge", 0.7745, 0.9721, 0.0042], ["Ge", 0.5395, 0.7322, 0.0002], ["Ge", 0.7167, 0.5041, 0.9977], ["O", 0.114, 0.9281, 0.9315], ["B", 0.591, 0.959, 0.8692], ["B", 0.2183, 0.9964, 0.7039], ["O", 0.0221, 0.9935, 0.5918], ["B", 0.0428, 0.383, 0.4792], ["O", 0.2608, 0.6038, 0.8322], ["O", 0.0648, 0.1586, 0.9691], ["B", 0.2385, 0.9796, 0.8434], ["B", 0.9116, 0.8913, 0.7309], ["O", 0.9282, 0.5312, 0.7865], ["O", 0.6123, 0.3724, 0.785], ["B", 0.2081, 0.7819, 0.5601], ["B", 0.045, 0.9163, 0.676], ["P", 0.4755, 0.9609, 0.6145], ["O", 0.7647, 0.2386, 0.4611], ["O", 0.2787, 0.2338, 0.7695], ["O", 0.5453, 0.547, 0.7598], ["O", 0.6546, 0.7019, 0.7384], ["O", 0.0091, 0.7062, 0.9499], ["B", 0.3558, 0.658, 0.6416], ["B", 0.5203, 0.2836, 0.9139], ["O", 0.904, 0.4689, 0.9093], ["O", 0.4401, 0.6305, 0.6149], ["O", 0.1743, 0.8913, 0.8602], ["O", 0.4157, 0.3864, 0.7648], ["O", 0.5193, 0.7314, 0.539], ["B", 0.3592, 0.8635, 0.6733], ["B", 0.1746, 0.5586, 0.8543], ["B", 0.0484, 0.9254, 0.4929], ["O", 0.1186, 0.7181, 0.5453], ["B", 0.6553, 0.4501, 0.9216], ["O", 0.0789, 0.8682, 0.6416], ["O", 0.3786, 0.729, 0.8707], ["O", 0.8712, 0.173, 0.6729], ["O", 0.194, 0.5438, 0.7041], ["B", 0.3616, 0.8673, 0.7934], ["O", 0.0848, 0.5051, 0.8358], ["B", 0.8885, 0.0305, 0.8803], ["O", 0.6091, 0.0951, 0.432], ["B", 0.7221, 0.7886, 0.7243], ["O", 0.2572, 0.5946, 0.6404], ["O", 0.9701, 0.9622, 0.7555], ["O", 0.2528, 0.0958, 0.9528], ["B", 0.3324, 0.6961, 0.8363], ["O", 0.422, 0.2609, 0.8183], ["O", 0.8478, 0.2245, 0.6095], ["B", 0.2399, 0.043, 0.5065], ["O", 0.493, 0.8944, 0.6977], ["O", 0.5106, 0.8817, 0.8573], ["B", 0.8183, 0.6168, 0.5466], ["B", 0.1188, 0.4803, 0.7263], ["O", 0.4975, 0.078, 0.6015], ["O", 0.2408, 0.5561, 0.9556], ["O", 0.8288, 0.5006, 0.5544], ["O", 0.2362, 0.0897, 0.8554], ["B", 0.3342, 0.385, 0.5549], ["O", 0.1565, 0.1416, 0.583], ["O", 0.9479, 0.3155, 0.4721], ["P", 0.835, 0.1903, 0.7168], ["B", 0.6015, 0.6534, 0.5509], ["B", 0.4287, 0.7857, 0.5573], ["O", 0.5701, 0.4697, 0.4667], ["B", 0.4127, 0.857, 0.9489], ["O", 0.0891, 0.4908, 0.6479], ["P", 0.7315, 0.1011, 0.8252], ["O", 0.1138, 0.6625, 0.4187], ["O", 0.9522, 0.8712, 0.6938], ["O", 0.8561, 0.6683, 0.9044], ["O", 0.9976, 0.9957, 0.8726], ["O", 0.7044, 0.5307, 0.9001], ["O", 0.7237, 0.5844, 0.7915], ["O", 0.106, 0.008, 0.6913], ["O", 0.6241, 0.0432, 0.8432], ["O", 0.6946, 0.4149, 0.9575], ["O", 0.3061, 0.9548, 0.8126], ["O", 0.7546, 0.0447, 0.7869], ["O", 0.5802, 0.8972, 0.6358], ["B", 0.672, 0.0724, 0.7536], ["O", 0.5691, 0.5576, 0.5708], ["B", 0.2359, 0.1924, 0.5599], ["B", 0.0483, 0.0994, 0.5775], ["B", 0.8805, 0.2314, 0.5724], ["O", 0.0143, 0.3286, 0.7999], ["O", 0.8385, 0.093, 0.8506], ["B", 0.5238, 0.4353, 0.7705], ["B", 0.4618, 0.5476, 0.5879], ["O", 0.3699, 0.9434, 0.6416], ["O", 0.4526, 0.8805, 0.5787], ["B", 0.2505, 0.3548, 0.4898], ["O", 0.6905, 0.8325, 0.6883], ["B", 0.5914, 0.8741, 0.6746], ["O", 0.8186, 0.2978, 0.547], ["B", 0.6445, 0.6121, 0.764], ["B", 0.0225, 0.417, 0.6694], ["O", 0.0513, 0.4911, 0.4639], ["O", 0.8336, 0.0119, 0.9137], ["O", 0.1372, 0.1899, 0.9062], ["B", 0.2217, 0.1414, 0.7544], ["B", 0.8244, 0.5521, 0.8926], ["O", 0.7494, 0.0868, 0.7205], ["B", 0.8331, 0.3329, 0.4672], ["O", 0.2697, 0.086, 0.723], ["P", 0.0349, 0.452, 0.7978], ["O", 0.9502, 0.1607, 0.7383], ["O", 0.1193, 0.1002, 0.7685], ["O", 0.3749, 0.3778, 0.9781], ["O", 0.2542, 0.8282, 0.4562], ["O", 0.3892, 0.8902, 0.912], ["B", 0.5028, 0.9247, 0.7377], ["O", 0.6384, 0.9535, 0.9042], ["O", 0.6344, 0.6255, 0.9831], ["O", 0.1351, 0.9891, 0.5094], ["B", 0.6387, 0.2604, 0.7867], ["B", 0.1644, 0.5196, 0.9282], ["O", 0.0061, 0.9467, 0.4566], ["B", 0.3409, 0.9081, 0.4605], ["O", 0.8762, 0.7301, 0.8137], ["O", 0.2908, 0.3309, 0.4531], ["O", 0.3756, 0.7474, 0.6649], ["B", 0.9689, 0.423, 0.9363], ["O", 0.3179, 0.7531, 0.5482], ["B", 0.3703, 0.293, 0.7839], ["B", 0.1806, 0.5459, 0.6649], ["B", 0.9536, 0.7178, 0.9148], ["B", 0.0978, 0.9125, 0.6064], ["P", 0.842, 0.609, 0.8133], ["B", 0.3956, 0.2562, 0.8562], ["O", 0.2847, 0.2794, 0.8695], ["O", 0.8376, 0.5378, 0.85], ["O", 0.5266, 0.2267, 0.9486], ["B", 0.0142, 0.0714, 0.7534], ["B", 0.0084, 0.747, 0.5347], ["O", 0.7057, 0.2298, 0.8198], ["O", 0.9187, 0.6766, 0.5435], ["O", 0.0884, 0.4342, 0.9379], ["O", 0.6945, 0.0215, 0.9639], ["B", 0.1512, 0.1479, 0.9426], ["O", 0.7143, 0.6697, 0.5393], ["O", 0.9889, 0.8414, 0.5118], ["O", 0.1878, 0.8713, 0.5845], ["O", 0.0097, 0.787, 0.8868], ["O", 0.6079, 0.1768, 0.7617], ["O", 0.5612, 0.3912, 0.9066], ["O", 0.6395, 0.6274, 0.4098], ["O", 0.125, 0.4904, 0.7653], ["O", 0.8681, 0.8726, 0.9804], ["O", 0.1399, 0.1357, 0.4335], ["P", 0.0775, 0.9006, 0.8922], ["O", 0.5038, 0.7842, 0.9539], ["B", 0.8889, 0.2531, 0.645], ["O", 0.3579, 0.7545, 0.8032], ["O", 0.0387, 0.4102, 0.7084], ["O", 0.4769, 0.2243, 0.8826], ["B", 0.4293, 0.8302, 0.8809], ["O", 0.4392, 0.8967, 0.4384], ["O", 0.3256, 0.4004, 0.5155], ["B", 0.6708, 0.4406, 0.4846], ["O", 0.271, 0.8936, 0.6977], ["O", 0.8177, 0.8295, 0.7418], ["O", 0.7912, 0.3054, 0.7256], ["O", 0.2669, 0.1427, 0.5253], ["B", 0.7708, 0.404, 0.5436], ["O", 0.9455, 0.3546, 0.6487], ["O", 0.2857, 0.2918, 0.572], ["O", 0.1738, 0.5705, 0.893], ["O", 0.6703, 0.4103, 0.5219], ["O", 0.328, 0.0013, 0.4837], ["B", 0.2182, 0.1855, 0.8777], ["O", 0.1347, 0.3368, 0.498], ["O", 0.9221, 0.3552, 0.9656], ["O", 0.4138, 0.8939, 0.7597], ["O", 0.7791, 0.4401, 0.4653], ["O", 0.3514, 0.8909, 0.9802], ["O", 0.968, 0.1652, 0.558], ["B", 0.7227, 0.9977, 0.9272], ["O", 0.3867, 0.4645, 0.5775], ["O", 0.5997, 0.9747, 0.7489]]}, "structure_after_r2scan": {"lattice_angstrom": [[11.592, 0.0, 0.0], [0.0, 11.592, 0.0], [0.0, 0.0, 34.717]], "sites_fractional": [["Ge", 0.0438, 0.0215, 0.4182], ["Ge", 0.2231, 0.2468, 0.4197], ["Ge", 0.0296, 0.5382, 0.4193], ["Ge", 0.2304, 0.7507, 0.4152], ["Ge", 0.515, 0.9906, 0.4111], ["Ge", 0.7032, 0.1988, 0.4193], ["Ge", 0.5441, 0.505, 0.422], ["Ge", 0.7149, 0.7499, 0.437], ["Ge", 0.1198, 0.3829, 0.3758], ["Sn", 0.3723, 0.1317, 0.3771], ["Ge", 0.131, 0.883, 0.3718], ["Sn", 0.3836, 0.6186, 0.3823], ["Ge", 0.6307, 0.3639, 0.3771], ["Sn", 0.8757, 0.1173, 0.3792], ["Ge", 0.6414, 0.8595, 0.3742], ["Sn", 0.8604, 0.6478, 0.3818], ["Ge", 0.9994, 0.2549, 0.3353], ["Ge", 0.2514, 0.0022, 0.332], ["Ge", 0.0011, 0.755, 0.3346], ["Ge", 0.2506, 0.4982, 0.3354], ["Ge", 0.5036, 0.2564, 0.3337], ["Ge", 0.7475, 0.9939, 0.3333], ["Ge", 0.5034, 0.7505, 0.3349], ["Ge", 0.7524, 0.4976, 0.3366], ["Ge", 0.125, 0.125, 0.2935], ["Ge", 0.375, 0.375, 0.2935], ["Ge", 0.125, 0.625, 0.2935], ["Ge", 0.375, 0.875, 0.2935], ["Ge", 0.625, 0.125, 0.2935], ["Ge", 0.875, 0.375, 0.2935], ["Ge", 0.625, 0.625, 0.2935], ["Ge", 0.875, 0.875, 0.2935], ["Ge", 0.0041, 0.9959, 0.2532], ["Ge", 0.2459, 0.2541, 0.2532], ["Ge", 0.0041, 0.4959, 0.2532], ["Ge", 0.2459, 0.7541, 0.2532], ["Ge", 0.5041, 0.9959, 0.2532], ["Ge", 0.7459, 0.2541, 0.2532], ["Ge", 0.5041, 0.4959, 0.2532], ["Ge", 0.7459, 0.7541, 0.2532], ["Ge", 0.125, 0.375, 0.2101], ["Sn", 0.375, 0.125, 0.2101], ["Ge", 0.125, 0.875, 0.2101], ["Sn", 0.375, 0.625, 0.2101], ["Ge", 0.625, 0.375, 0.2101], ["Sn", 0.875, 0.125, 0.2101], ["Ge", 0.625, 0.875, 0.2101], ["Sn", 0.875, 0.625, 0.2101], ["Ge", 0.0041, 0.2541, 0.167], ["Ge", 0.2459, 0.9959, 0.167], ["Ge", 0.0041, 0.7541, 0.167], ["Ge", 0.2459, 0.4959, 0.167], ["Ge", 0.5041, 0.2541, 0.167], ["Ge", 0.7459, 0.9959, 0.167], ["Ge", 0.5041, 0.7541, 0.167], ["Ge", 0.7459, 0.4959, 0.167], ["Ge", 0.125, 0.125, 0.1266], ["Ge", 0.375, 0.375, 0.1266], ["Ge", 0.125, 0.625, 0.1266], ["Ge", 0.375, 0.875, 0.1266], ["Ge", 0.625, 0.125, 0.1266], ["Ge", 0.875, 0.375, 0.1266], ["Ge", 0.625, 0.625, 0.1266], ["Ge", 0.875, 0.875, 0.1266], ["Ge", 0.9996, 0.0024, 0.0856], ["Ge", 0.2501, 0.2502, 0.0853], ["Ge", 0.0095, 0.493, 0.0859], ["Ge", 0.2406, 0.7591, 0.0847], ["Ge", 0.5058, 0.9955, 0.0868], ["Ge", 0.7405, 0.256, 0.0869], ["Ge", 0.4956, 0.5014, 0.0879], ["Ge", 0.7556, 0.7417, 0.087], ["Ge", 0.1314, 0.3753, 0.0429], ["Sn", 0.3826, 0.1233, 0.0411], ["Ge", 0.1192, 0.8844, 0.0415], ["Sn", 0.3718, 0.6298, 0.042], ["Ge", 0.6136, 0.3771, 0.0475], ["Sn", 0.8669, 0.1314, 0.0421], ["Ge", 0.6298, 0.8663, 0.0496], ["Sn", 0.8826, 0.613, 0.0397], ["Ge", 0.0042, 0.2576, 0.0023], ["Ge", 0.259, 0.9875, 0.9994], ["Ge", 0.9803, 0.7775, 0.0011], ["Ge", 0.2709, 0.4767, 0.9994], ["Ge", 0.4868, 0.2786, 0.999], ["Ge", 0.7619, 0.9645, 0.007], ["Ge", 0.5379, 0.7303, 0.0058], ["Ge", 0.7176, 0.5026, 0.004], ["O", 0.0615, 0.9569, 0.9279], ["B", 0.5431, 0.9565, 0.8724], ["B", 0.1951, 0.0116, 0.7109], ["O", 0.9988, 0.9743, 0.5885], ["B", 0.0276, 0.3795, 0.4822], ["O", 0.1885, 0.6305, 0.8313], ["O", 0.0958, 0.1451, 0.9853], ["B", 0.196, 0.0006, 0.846], ["B", 0.8933, 0.9101, 0.7359], ["O", 0.9219, 0.5855, 0.7969], ["O", 0.5909, 0.3745, 0.791], ["B", 0.1876, 0.7721, 0.5649], ["B", 0.0232, 0.9411, 0.6804], ["P", 0.458, 0.952, 0.6236], ["O", 0.7508, 0.2359, 0.4655], ["O", 0.2563, 0.2488, 0.7768], ["O", 0.5301, 0.5572, 0.7709], ["O", 0.6496, 0.7075, 0.751], ["O", 0.0342, 0.7298, 0.9568], ["B", 0.3142, 0.6614, 0.6452], ["B", 0.516, 0.285, 0.9183], ["O", 0.8798, 0.4357, 0.9122], ["O", 0.4046, 0.6258, 0.6223], ["O", 0.1359, 0.9037, 0.8593], ["O", 0.3935, 0.4023, 0.7745], ["O", 0.5038, 0.7329, 0.5514], ["B", 0.3108, 0.8694, 0.6757], ["B", 0.1363, 0.5536, 0.855], ["B", 0.0388, 0.9146, 0.4944], ["O", 0.0978, 0.7102, 0.5499], ["B", 0.6522, 0.4513, 0.9271], ["O", 0.0605, 0.8918, 0.6471], ["O", 0.3244, 0.7283, 0.8701], ["O", 0.8379, 0.1748, 0.6761], ["O", 0.1506, 0.5442, 0.7059], ["B", 0.3229, 0.8955, 0.7981], ["O", 0.0659, 0.4725, 0.8383], ["B", 0.8348, 0.9994, 0.8834], ["O", 0.6036, 0.0936, 0.4348], ["B", 0.7127, 0.7918, 0.7332], ["O", 0.2126, 0.6032, 0.6431], ["O", 0.9498, 0.9831, 0.7606], ["O", 0.25, 0.0591, 0.9542], ["B", 0.2676, 0.7163, 0.8357], ["O", 0.4033, 0.2655, 0.8246], ["O", 0.8411, 0.2028, 0.6111], ["B", 0.225, 0.0375, 0.5093], ["O", 0.483, 0.8911, 0.7095], ["O", 0.4611, 0.8788, 0.862], ["B", 0.7996, 0.6117, 0.5533], ["B", 0.0725, 0.4822, 0.7273], ["O", 0.496, 0.0647, 0.6106], ["O", 0.2393, 0.5387, 0.9541], ["O", 0.8149, 0.4953, 0.5603], ["O", 0.1777, 0.1032, 0.863], ["B", 0.309, 0.3765, 0.5619], ["O", 0.122, 0.134, 0.5843], ["O", 0.9334, 0.3105, 0.4771], ["P", 0.8064, 0.1984, 0.7198], ["B", 0.5793, 0.6472, 0.5617], ["B", 0.4056, 0.7811, 0.566], ["O", 0.5551, 0.4611, 0.4707], ["B", 0.4032, 0.8349, 0.9551], ["O", 0.0411, 0.5019, 0.6494], ["P", 0.6914, 0.1011, 0.8339], ["O", 0.1215, 0.6548, 0.4293], ["O", 0.9294, 0.8972, 0.6981], ["O", 0.8795, 0.6375, 0.9243], ["O", 0.9388, 0.9718, 0.8683], ["O", 0.7023, 0.5393, 0.9089], ["O", 0.7069, 0.584, 0.8043], ["O", 0.0864, 0.0307, 0.6965], ["O", 0.5824, 0.0283, 0.8436], ["O", 0.6822, 0.4161, 0.9642], ["O", 0.2741, 0.9889, 0.8173], ["O", 0.7415, 0.0585, 0.7966], ["O", 0.552, 0.877, 0.6455], ["B", 0.657, 0.075, 0.7615], ["O", 0.539, 0.5507, 0.5798], ["B", 0.2066, 0.1851, 0.5633], ["B", 0.0191, 0.0827, 0.5753], ["B", 0.8603, 0.2166, 0.5729], ["O", 0.9252, 0.3597, 0.7991], ["O", 0.7779, 0.0937, 0.8672], ["B", 0.5048, 0.4443, 0.7789], ["B", 0.4302, 0.5411, 0.5958], ["O", 0.3499, 0.9563, 0.6511], ["O", 0.4137, 0.873, 0.5901], ["B", 0.2371, 0.3498, 0.495], ["O", 0.6757, 0.8264, 0.6969], ["B", 0.5721, 0.8651, 0.6849], ["O", 0.7988, 0.2935, 0.5514], ["B", 0.632, 0.6173, 0.7754], ["B", 0.9759, 0.4245, 0.67], ["O", 0.0319, 0.4877, 0.467], ["O", 0.7872, 0.947, 0.914], ["O", 0.1394, 0.2032, 0.921], ["B", 0.1976, 0.1578, 0.7616], ["B", 0.8248, 0.5452, 0.9014], ["O", 0.7328, 0.0884, 0.7284], ["B", 0.819, 0.3298, 0.472], ["O", 0.248, 0.094, 0.7325], ["P", 0.9912, 0.4658, 0.8001], ["O", 0.9262, 0.1799, 0.7402], ["O", 0.0903, 0.1285, 0.7745], ["O", 0.3748, 0.3739, 0.9849], ["O", 0.252, 0.8295, 0.4586], ["O", 0.3562, 0.8569, 0.9205], ["B", 0.4922, 0.9291, 0.7473], ["O", 0.5821, 0.9652, 0.9089], ["O", 0.6498, 0.6354, 0.9942], ["O", 0.1246, 0.9757, 0.5127], ["B", 0.6094, 0.2612, 0.7945], ["B", 0.1479, 0.5127, 0.9304], ["O", 0.9993, 0.9413, 0.4582], ["B", 0.3364, 0.9109, 0.4636], ["O", 0.8194, 0.7582, 0.8291], ["O", 0.2833, 0.322, 0.4594], ["O", 0.3282, 0.7561, 0.6674], ["B", 0.9534, 0.4035, 0.9391], ["O", 0.2986, 0.7449, 0.5535], ["B", 0.3493, 0.3044, 0.7912], ["B", 0.1351, 0.5519, 0.6666], ["B", 0.966, 0.7112, 0.9243], ["B", 0.0759, 0.9078, 0.6091], ["P", 0.819, 0.6331, 0.8247], ["B", 0.3773, 0.2609, 0.8624], ["O", 0.2667, 0.2833, 0.8756], ["O", 0.8414, 0.5577, 0.8599], ["O", 0.5278, 0.2278, 0.9532], ["B", 0.989, 0.0939, 0.7574], ["B", 0.9899, 0.7388, 0.5369], ["O", 0.6577, 0.2287, 0.8311], ["O", 0.8959, 0.6761, 0.547], ["O", 0.0616, 0.4493, 0.9468], ["O", 0.6698, 0.9978, 0.9677], ["B", 0.1574, 0.1323, 0.9516], ["O", 0.6931, 0.6628, 0.5517], ["O", 0.9773, 0.829, 0.5117], ["O", 0.1682, 0.8545, 0.592], ["O", 0.9988, 0.7749, 0.8914], ["O", 0.5882, 0.1775, 0.7687], ["O", 0.564, 0.3892, 0.9099], ["O", 0.6381, 0.6241, 0.4194], ["O", 0.0817, 0.487, 0.7666], ["O", 0.8636, 0.8676, 0.9878], ["O", 0.134, 0.1329, 0.4374], ["P", 0.0371, 0.9035, 0.8906], ["O", 0.502, 0.7716, 0.9581], ["B", 0.8604, 0.2483, 0.6464], ["O", 0.2884, 0.7854, 0.8051], ["O", 0.9891, 0.4177, 0.7093], ["O", 0.4572, 0.2293, 0.8895], ["B", 0.3838, 0.8188, 0.8845], ["O", 0.4397, 0.8998, 0.4442], ["O", 0.308, 0.3932, 0.5226], ["B", 0.6553, 0.4366, 0.4896], ["O", 0.2424, 0.9044, 0.7051], ["O", 0.8098, 0.8373, 0.7488], ["O", 0.7542, 0.3104, 0.7273], ["O", 0.2453, 0.1368, 0.5294], ["B", 0.7546, 0.4012, 0.5484], ["O", 0.9039, 0.3566, 0.6493], ["O", 0.2561, 0.2825, 0.5777], ["O", 0.1519, 0.5538, 0.8938], ["O", 0.6531, 0.4129, 0.5275], ["O", 0.3173, 0.003, 0.487], ["B", 0.1951, 0.196, 0.8862], ["O", 0.1203, 0.3363, 0.5014], ["O", 0.9212, 0.3163, 0.9647], ["O", 0.3998, 0.9178, 0.7705], ["O", 0.7654, 0.4365, 0.4718], ["O", 0.3536, 0.8698, 0.9892], ["O", 0.9373, 0.1447, 0.5552], ["B", 0.6804, 0.9706, 0.9301], ["O", 0.3574, 0.4545, 0.5864], ["O", 0.5929, 0.9721, 0.7596]]}, "definitions": "The barrier for holes is the channel's valence edge less the insulator's, and that for electrons is the insulator's conduction edge less the channel's. By our own rule, the glass's valence edge passes over one filled level for every 20 anions, which in oxides usually puts it 0.2 to 0.7 eV under the highest, and with nitrogen can put it further. Its conduction edge passes over up to as many empty levels that are spread over fewer than ten atoms.", "notes_on_the_results": {"caveats": ["The channel has next to no gap in this calculation, and any that the real one has would lower the barrier for electrons."]}, "run_times": ["r²SCAN and HSE06 on the channel's crystal in our DFT code (8 atoms): 55 s on 16 vCPUs (Intel Xeon).", "melt, quench and vibrations of the glass with PET-MAD, 6 runs (130 atoms): 2,866 to 3,003 s each on 4 vCPUs (AMD EPYC).", "r²SCAN relaxation of the glass in our DFT code, with no result: 2,467 s on 16 vCPUs (Intel Xeon).", "r²SCAN relaxation of the glass in our DFT code, 5 runs (130 atoms): 525 to 730 s each on 16 vCPUs (AMD EPYC, Intel Xeon).", "levels of the glass in our DFT code, once with HSE06 and twice with dielectric-dependent PBE0, 5 runs (130 atoms): 299 to 601 s each on 16 vCPUs (AMD EPYC, Intel Xeon).", "melt and quench of the insulator on the channel with PET-MAD, 10 runs (265 atoms): 788 to 1,623 s each on 16 vCPUs (AMD EPYC, Intel Xeon).", "r²SCAN relaxation of the stack in our DFT code, 10 runs (265 atoms): 367 to 984 s each on 16 vCPUs (AMD EPYC, Intel Xeon)."]}